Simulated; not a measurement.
{"material": "AlN with Sc on 16.7% of the cation sites, as a (0001) film at 0% biaxial strain", "wanted": "its permittivity, stiffness and piezoelectric constants", "series": ["AlN with n Sc on cation sites, in a cell of 48 formula units, as a film at 0% strain: the number n changes", "AlN with 8 X on cation sites, in a cell of 48 formula units, as a film at 0% strain: the element X changes", "AlN with 8 Sc on cation sites, in a cell of 48 formula units, as a film: the strain changes"], "method": "Plane-wave PAW DFT in our DFT code, at 0 K, in a neutral periodic cell of 48 formula units, Al40Sc8N48, with a smooth cutoff centred at 570 eV (510 in HSE06). Structures were searched with the learned potential PET-MAD, and relaxed on the forces of r²SCAN+rVV10. The cations are in one fixed quasi-random arrangement. The film is a bulk cell with no surfaces, whose plane is held at this strain from the same composition's stress-free wurtzite phase (positive is tensile). Its height is free. Values in r²SCAN, PBEsol and LDA are each relaxed again in that functional, on its own lattice. Gaps are between the last filled and the first empty level on four k-points that include Γ, after a search for lower electronic states, and HSE06's are on the r²SCAN+rVV10 structures. Optical permittivities and Born charges are by perturbation theory, on k-points that our DFT code refines. The ions' harmonic response, the stiffness and the Berry phases are by finite differences on the k-point (¼, ¼, ¼).", "definitions": "Permittivities are relative and at fixed strain, stiffnesses are at fixed field, and piezoelectric constants are the proper ones. All are those of one domain, with no part from moving walls, hopping defects or a change of phase. Axis 3 is c, from a cation to the anion that it bonds along c, and the tensors are averaged about it. d33f = e33/C33 and e31f = e31 − e33·C13/C33 are a clamped film's, kt² = e33²/(e33² + ε₀·ε33·C33), and the sound speed is the longitudinal one at open circuit. Stiffnesses are the slopes of the stress in the strained state, and C13 is that of σ3. The effective polar frequency is that at which one vibration with all the Born charges' strength would give the ions' part of the permittivity. The shifts are means along axis 3, for a field or a strain along it, and linearity is tested only there. Coordinations are Hoppe's effective ones.", "known_errors": ["Mean errors of r²SCAN+rVV10 against measurements at room temperature, with marks that were set beforehand: undoped wurtzites' stiffness, 5% on 15 values (mark 10%); undoped wurtzites' piezoelectric constants, 17% on 6 values (mark 20%); undoped wurtzites' static permittivity, 8% on 5 values (mark 15%); AlScN's stiffness, 5% on 14 values (mark 10%) and 8% on 6 changes with doping (mark 50%); AlScN's piezoelectric constants e, 10% on 11 values (mark 20%) and 22% on 2 changes with doping (mark 50%); AlScN's piezoelectric constants d, 13% on 7 values (mark 30%); d33 in wurtzite alloys other than AlScN, 57% on 4 values (mark 30%), which misses; their gain in d33, 37% on 6 changes with doping (mark 50%); AlN alloys' coupling, 36% on 7 values (mark 30%) and 65% on 2 changes with doping (mark 50%), which misses; AlN alloys' sound speed, 6% on 5 values (mark 7%) and 20% on 3 changes with doping (mark 50%); AlN alloys' static permittivity, 19% on 8 values (mark 20%); wurtzites' optical permittivity, 12% on 11 values (mark 10%) and 37% on 5 changes with doping (mark 50%), which misses.", "For AlN and its alloys alone, the sizes were off by these amounts: static permittivity −35 to +15% (9 values); constants e −13 to +24% (14 values); constants d −22 to +28% (9 values); coupling −4 to +94% (7 values); stiffness −16 to +14% (19 values); optical permittivity −6 to −3% (3 values).", "Most alloys' measured values are films' or resonators', and laboratories differ by up to about half, so that error may not all be the method's. Strained films, GaN's piezoelectric constants and hosts other than AlN, GaN and ZnO weren't checked against measurements.", "Against denser k-meshes, in three alloys, the semilocal permittivities, stiffnesses and e33 moved by 0.2% at most, and the shears' e by under 2%.", "In 8 polar cells VASP, along our DFT code's patterns of shifts, differed on average by 12.6% in the ions' part of ε33, 1.2% in e33 and 0.3% in C33.", "In 12 nitride alloys, the standard deviation between two or three quasi-random arrangements was 0 to 8% in e33, 1 to 12% in d33f and 0 to 5% in ε33."], "phases": {"wurtzite": {"static_permittivity_33": {"r²SCAN+rVV10": 10.92, "r²SCAN": 10.94, "PBEsol": 11.66, "LDA": 11.42}, "static_permittivity_11": {"r²SCAN+rVV10": 8.61, "r²SCAN": 8.64, "PBEsol": 9.14, "LDA": 8.95}, "optical_permittivity_33": {"r²SCAN+rVV10": 4.81, "r²SCAN": 4.79, "PBEsol": 5.25, "LDA": 5.17}, "optical_permittivity_11": {"r²SCAN+rVV10": 4.59, "r²SCAN": 4.58, "PBEsol": 4.98, "LDA": 4.91}, "e33_C_per_m2": {"r²SCAN+rVV10": 1.99, "r²SCAN": 1.93, "PBEsol": 2.08, "LDA": 2.18}, "e31_C_per_m2": {"r²SCAN+rVV10": -0.69, "r²SCAN": -0.66, "PBEsol": -0.72, "LDA": -0.75}, "e15_C_per_m2": {"r²SCAN+rVV10": -0.29, "r²SCAN": -0.27, "PBEsol": -0.3, "LDA": -0.32}, "d33f_pm_per_V": {"r²SCAN+rVV10": 6.97, "r²SCAN": 6.72, "PBEsol": 8.0, "LDA": 8.12}, "e31f_C_per_m2": {"r²SCAN+rVV10": -1.56, "r²SCAN": -1.49, "PBEsol": -1.71, "LDA": -1.82}, "thickness_coupling_kt2_percent": {"r²SCAN+rVV10": 12.5, "r²SCAN": 11.8, "PBEsol": 13.9, "LDA": 14.9}, "C33_GPa": {"r²SCAN+rVV10": 285, "r²SCAN": 287, "PBEsol": 260, "LDA": 269}, "C11_GPa": {"r²SCAN+rVV10": 353, "r²SCAN": 352, "PBEsol": 330, "LDA": 346}, "C12_GPa": {"r²SCAN+rVV10": 147, "r²SCAN": 144, "PBEsol": 143, "LDA": 152}, "C13_GPa": {"r²SCAN+rVV10": 125, "r²SCAN": 122, "PBEsol": 124, "LDA": 131}, "C44_GPa": {"r²SCAN+rVV10": 110, "r²SCAN": 111, "PBEsol": 102, "LDA": 106}, "sound_speed_along_c_km_per_s": {"r²SCAN+rVV10": 9.89, "r²SCAN": 9.89, "PBEsol": 9.53, "LDA": 9.63}, "gap_eV": {"r²SCAN+rVV10": 4.26, "r²SCAN": 4.28, "PBEsol": 3.74, "LDA": 3.73, "HSE06": 5.16}, "lattice_constants_A": {"r²SCAN+rVV10": [3.18, 4.997], "r²SCAN": [3.184, 5.007], "PBEsol": [3.187, 4.996], "LDA": [3.163, 4.952]}, "what_explains_them_in_r²SCAN+rVV10": {"c_over_a": 1.571, "mean_u": 0.3871, "least_and_most_buckling_of_a_column_A": [0.35, 0.62], "volume_per_cation_site_A3": 21.88, "density_g_per_cm3": 3.338, "by_element": {"Al": {"coordination": 4.0, "bond_A": 1.898, "bader_charge_e": 2.5, "born_charge_11_33_e": [2.58, 2.72], "shift_against_N_pm_per_MV_per_cm": 0.23, "shift_against_N_pm_per_percent_of_strain": 0.95}, "Sc": {"coordination": 4.0, "bond_A": 2.064, "bader_charge_e": 1.89, "born_charge_11_33_e": [2.96, 3.23], "shift_against_N_pm_per_MV_per_cm": 0.39, "shift_against_N_pm_per_percent_of_strain": 2.4}, "N": {"coordination": 3.9, "bond_A": 1.915, "bader_charge_e": -2.4, "born_charge_11_33_e": [-2.64, -2.8]}}, "mean_stress_in_the_plane_GPa": 0.0, "effective_polar_frequency_11_33_per_cm": [644, 553], "ions'_part_of_the_permittivity_33": {"linear": 6.11, "between fields of ±1 MV/cm": 6.11}, "with_the_ions_clamped": {"e33_C_per_m2": -0.49, "C33_GPa": 414}, "ions'_part_of_e33_C_per_m2": {"linear": 2.48, "between strains of ±0.5%": 2.48}}}}, "changes": {"from": "AlN with Sc on 16.7% of the cation sites, stress-free", "the wurtzite phase's static permittivity along c": {"r²SCAN+rVV10": 0.0, "r²SCAN": 0.0, "PBEsol": 0.0, "LDA": 0.01, "methods_agree_on_the_sign": "too close to tell"}, "the wurtzite phase's e33, in C/m²": {"r²SCAN+rVV10": 0.0, "r²SCAN": 0.01, "PBEsol": 0.0, "LDA": 0.0, "methods_agree_on_the_sign": "too close to tell"}, "the wurtzite phase's d33 with its plane clamped, in pm/V": {"r²SCAN+rVV10": -0.01, "r²SCAN": 0.01, "PBEsol": 0.01, "LDA": 0.02, "methods_agree_on_the_sign": "too close to tell"}, "the wurtzite phase's thickness coupling kt², in %": {"r²SCAN+rVV10": -0.1, "r²SCAN": 0.0, "PBEsol": 0.1, "LDA": 0.0, "methods_agree_on_the_sign": "too close to tell"}, "the wurtzite phase's C33, in GPa": {"r²SCAN+rVV10": 0, "r²SCAN": 0, "PBEsol": 0, "LDA": 0, "methods_agree_on_the_sign": "too close to tell"}}, "r²SCAN+rVV10_structure_of_the_wurtzite_phase": {"cell_A": [[9.54, 0.0, 0.0], [0.0, 11.016, 0.0], [0.0, 0.0, 9.994]], "fractional_positions": {"Al": "0.0019 0.0007 0.0009; 0.1644 0.2480 0.9997; 0.9991 0.1635 0.2508; 0.1618 0.4107 0.2493; 0.9953 0.0004 0.5015; 0.1604 0.2499 0.5010; 0.9983 0.1665 0.7505; 0.1621 0.4121 0.7525; 0.0051 0.5025 0.9980; 0.1610 0.7534 0.0017; 0.0025 0.6710 0.2513; 0.1600 0.9209 0.2490; 0.9962 0.4995 0.5046; 0.1583 0.7545 0.5013; 0.9974 0.6673 0.7503; 0.1611 0.9204 0.7532; 0.3298 0.9997 0.0028; 0.4994 0.2505 0.0033; 0.3306 0.1709 0.2480; 0.5038 0.4064 0.2522; 0.5039 0.2454 0.4983; 0.3308 0.1624 0.7526; 0.3311 0.4933 0.0091; 0.4987 0.7519 0.9987; 0.5032 0.9230 0.2525; 0.5071 0.7532 0.5048; 0.4994 0.9189 0.7500; 0.8344 0.2501 0.9981; 0.6689 0.1625 0.2534; 0.6726 0.9988 0.5034; 0.8338 0.2497 0.5034; 0.6685 0.1661 0.7480; 0.8378 0.4176 0.7536; 0.6648 0.4992 0.9978; 0.8408 0.7499 0.9991; 0.8374 0.9189 0.2529; 0.6741 0.5005 0.5062; 0.8349 0.7498 0.5037; 0.6737 0.6708 0.7527; 0.8389 0.9154 0.7490", "Sc": "0.3313 0.0011 0.4918; 0.5014 0.4106 0.7450; 0.3301 0.6710 0.2389; 0.3299 0.4967 0.4849; 0.3295 0.6694 0.7484; 0.6684 0.0003 0.9928; 0.8374 0.4145 0.2443; 0.6685 0.6702 0.2449", "N": "0.9987 0.0029 0.1908; 0.1616 0.2472 0.1896; 0.9970 0.1646 0.4427; 0.1458 0.4091 0.4372; 0.9987 0.0035 0.6916; 0.1647 0.2470 0.6933; 0.9992 0.1659 0.9406; 0.1667 0.4134 0.9437; 0.0152 0.5101 0.1861; 0.1534 0.7618 0.1887; 0.9983 0.6642 0.4431; 0.1496 0.9142 0.4371; 0.0013 0.5002 0.6960; 0.1506 0.7597 0.6907; 0.0022 0.6656 0.9393; 0.1658 0.9184 0.9441; 0.3315 0.0029 0.1994; 0.5026 0.2429 0.1937; 0.3306 0.1830 0.4366; 0.5190 0.4092 0.4454; 0.3294 0.9976 0.6996; 0.4984 0.2311 0.6863; 0.3328 0.1665 0.9451; 0.4966 0.4161 0.9520; 0.3339 0.4820 0.2043; 0.5007 0.7675 0.1844; 0.3329 0.6835 0.4531; 0.5153 0.9139 0.4418; 0.3200 0.4928 0.6903; 0.5138 0.7563 0.6942; 0.3299 0.6626 0.9647; 0.4860 0.9126 0.9381; 0.6700 0.9998 0.2004; 0.8335 0.2358 0.1874; 0.6707 0.1636 0.4448; 0.8341 0.4155 0.4527; 0.6708 0.9992 0.6988; 0.8337 0.2515 0.6944; 0.6658 0.1811 0.9361; 0.8367 0.4184 0.9477; 0.6552 0.4934 0.1849; 0.8473 0.7581 0.1881; 0.6692 0.6653 0.4530; 0.8344 0.9148 0.4450; 0.6804 0.5070 0.6966; 0.8361 0.7514 0.6934; 0.6687 0.6685 0.9469; 0.8484 0.9106 0.9371"}}, "run_times": ["one phase's search with PET-MAD, and its r²SCAN+rVV10 relaxations in our DFT code (96 atoms): 142 s on 4 vCPUs (AMD EPYC).", "one phase's search with PET-MAD, and its r²SCAN+rVV10 relaxations in our DFT code (96 atoms): 111 s on 8 vCPUs (AMD EPYC).", "one phase's r²SCAN+rVV10 relaxations in our DFT code as a clamped film, with starts and steps from PET-MAD (96 atoms): 152 s on 4 vCPUs (AMD EPYC).", "r²SCAN+rVV10 relaxations and responses to fields and strains, for 1 phase, in our DFT code (96 atoms): 777 s on 8 vCPUs (AMD EPYC).", "the phases relaxed again in r²SCAN, in our DFT code, with steps from PET-MAD (96 atoms): 64 s on 4 vCPUs (AMD EPYC).", "r²SCAN relaxations and responses to fields and strains, for 1 phase, in our DFT code (96 atoms): 467 s on 8 vCPUs (AMD EPYC).", "the phases relaxed again in PBEsol, in our DFT code, with steps from PET-MAD (96 atoms): 52 s on 4 vCPUs (AMD EPYC).", "PBEsol relaxations and responses to fields and strains, for 1 phase, in our DFT code (96 atoms): 331 s on 8 vCPUs (AMD EPYC).", "the phases relaxed again in LDA, in our DFT code, with steps from PET-MAD (96 atoms): 73 s on 4 vCPUs (AMD EPYC).", "LDA relaxations and responses to fields and strains, for 1 phase, in our DFT code (96 atoms): 312 s on 8 vCPUs (AMD EPYC).", "HSE06 single points in our DFT code, with a search for lower electronic states (96 atoms): 11 s on one H100."]}